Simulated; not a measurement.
{"step": "Ta((CH3)3CN)(N(CH3)2)2* → Ta((CH3)3CN)(N(CH3)2)* + N(CH3)2*", "face": "ε-TaN(10-11)", "about": "Part of a network of reactions for the thermal atomic layer deposition of TaN on itself. The slab was cut from the crystal at rev-vdW-DF2's lattice (a = 5.210, c = 2.913 Å), and is 9.2 Å thick, with its lowest 58% of atoms held and N outermost. In rev-vdW-DF2 it had the lowest surface energy of 12 endings with the film's own formula, of 4 low-index faces that aren't polar, each in its smallest cell. In rev-vdW-DF2's tests of this slab with Cl, CO and an adatom, a finer k-mesh than the energies' moved an energy of adsorption by up to 0.02 eV (0.7%), a wider cell (where the site was the same) by 0.006 eV (0.3%), and more held layers by 0.03 eV (1.1%), where the percentages are of those energies' mean size. Vibrations are taken on a rigid slab, so by the reduced mass the stretch of a bond to one of its N, other than H's, can be a quarter or more too low. The film is taken to be this form of the crystal, though it may grow in another, or be amorphous.", "method": "Plane-wave PAW DFT in our DFT code. rev-vdW-DF2 made the structures and vibrations, from starts that learned potentials proposed, and r²SCAN+rVV10, optB88-vdW and RPBE are single points on those structures. optB88-vdW is close kin to rev-vdW-DF2, so their agreement shows little, and RPBE has no dispersion, so it binds large fragments too weakly. A star marks what is adsorbed. Each fragment is alone in its cell on a clean face, where a film that grows is crowded and rough. Energies are electronic, with no zero-point energy unless they say so. The slab is Ta84N84, with its lowest 98 atoms held, in a cell of 1.96 nm² by 27.5 Å, with a dipole correction. Its k-mesh is 2×2 shifted for structures and 2×2 shifted for energies, which are extrapolated from a Gaussian smearing of 0.2 eV. Each energy had a search for lower electronic states. rev-vdW-DF2's also tested for a magnet, and the other methods have spin only where it found one. Wavenumbers are with the slab held still, so by the reduced mass the stretch of a bond to one of its atoms is too low, by up to about half where that atom is much the lighter. Reactants and products are each at their lowest found, and apart, from runs that aren't among those timed here. Atoms count as bonded within 1.22 times the sum of their covalent radii plus 0.1 Å, and hollows of different stacking aren't told apart.", "search": "The learned potential PET-MAD began 18 scans and 40 guesses with the bonds half made, and refined the lowest, which it also tried at 24 other places. Another learned potential climbed from 32 copies of the lowest tops. DFT tried 3 of the lowest paths, and a lower one may exist. Moves between sites and conformers are taken to be faster than the step. One calculator jumped between all these structures, which is the likely cause of any warning on its trajectory's energy.", "known_errors": ["Against 15 barriers of small molecules on Ru, Rh, Ir and NiAl, derived from measurements (three are those of functionals that match molecular beams, one of them RPBE), the mean absolute error was 0.41 eV (46% of the mean size) in rev-vdW-DF2, 0.50 (55%) in r²SCAN+rVV10, 0.35 (39%) in optB88-vdW and 0.16 (18%) in RPBE. On average rev-vdW-DF2 put the 7 from the gas 0.56 eV (77%) too low, the 5 splittings on the surface 0.29 eV (31%) too low and the 3 recombinations 0.28 eV (22%) too high. In rev-vdW-DF2, 29 differences between them of over 0.2 eV (0.87 on average) were 58% off, and 86% had the right sign. So rev-vdW-DF2 missed our pass mark (0.2 eV and 25%, with differences under 50% off and 85% right in sign). RPBE met it. Trends between faces are barely tested. No measured case had a halogen, a precursor or a large ligand, or was on Mo or a silicide.", "In all 26 whole reactions that were checked against tabulated enthalpies (of metal halides, carbonyls and RuO₄), all four methods put the way from the gaseous precursor to the film too far uphill, by a mean 1.6 to 1.9 eV a molecule (47% to 57% of the mean size). Their spread doesn't show this error, and how it's shared among the steps is unknown.", "A random 162 steps were searched again on PET-MAD alone, about three times as hard and from another seed. In rev-vdW-DF2 its top was over 0.1 eV lower (about 14% of a typical barrier) in 24, and that much higher in 11. Only 10 of the lower ones were converged saddles that lead to the products, and those were at most 0.5 eV lower.", "As a test of the program alone, VASP made r²SCAN+rVV10 single points on the same structures for 1099 steps of smaller fragments without spin. Its barriers differed from our DFT code's by a mean 0.004 eV (0.6% of their mean size), and by at most 0.03."], "outcome": "The top is a saddle that was converged on DFT's forces, with a negative curvature along its mode. DFT relaxations from its two sides gave the structures before and after it. Those could stop at 0.05 eV/Å, so either may be a shelf and no true minimum.", "top_above_the_reactants_eV": {"rev-vdW-DF2": 0.95, "r²SCAN+rVV10": 1.08, "optB88-vdW": 0.93, "RPBE": 0.65, "range": "0.43 eV, 48% of their mean size (0.15 eV without RPBE)"}, "reaction_energy_eV": {"rev-vdW-DF2": -0.06, "r²SCAN+rVV10": 0.0, "optB88-vdW": -0.08, "RPBE": -0.22, "range": "0.22 eV, of values near zero (0.08 eV without RPBE)", "signs": "too near zero to tell"}, "rates": {"about": "By transition-state theory, at kT/h over the highest in free energy of the top and the two sides, with no tunnelling, diffusion or count of equivalent paths. Where two fragments meet, a constant is per site, and is to be multiplied by both coverages. The adsorbate's atoms vibrate harmonically on a rigid slab, with imaginary modes and those under 50 cm⁻¹ raised to that, which understates the entropy of what is loosely bound.", "°C": [200, 300, 400], "forward": {"rev-vdW-DF2_zero_point_change_to_the_top_eV": -0.02, "rev-vdW-DF2_prefactor_over_the_top_at_300_°C_per_s": "2.3e+13", "log10_rate_constant_per_s": {"rev-vdW-DF2": [3.3, 5.1, 6.4], "r²SCAN+rVV10": [2.0, 4.0, 5.4], "optB88-vdW": [3.6, 5.3, 6.5], "RPBE": [6.6, 7.8, 8.7], "range": [4.6, 3.8, 3.3], "range_without_RPBE": [1.6, 1.3, 1.1]}}, "backward": {"rev-vdW-DF2_zero_point_change_to_the_top_eV": -0.02, "rev-vdW-DF2_prefactor_over_the_top_at_300_°C_per_s": "6.7e+12", "log10_rate_constant_per_s": {"rev-vdW-DF2": [2.2, 4.1, 5.4], "r²SCAN+rVV10": [1.5, 3.5, 4.9], "optB88-vdW": [2.3, 4.1, 5.4], "RPBE": [3.8, 5.4, 6.5], "range": [2.3, 1.9, 1.6], "range_without_RPBE": [0.8, 0.6, 0.5]}}}, "in_rev-vdW-DF2": {"apart": {"Ta((CH3)3CN)(N(CH3)2)2*": "Ta to 1 N and 4 Ta; N to 1 Ta (×2)", "Ta((CH3)3CN)(N(CH3)2)*": "Ta to 1 N and 4 Ta; N to 1 Ta (×2)", "N(CH3)2*": "N to 1 Ta"}, "along_the_path": {"before": {"eV_against_the_top_on_the_structures_mesh": -0.72, "parting_Ta1–N20_Å": 2.19, "bonded": "Ta to 1 N and 4 Ta; N to 1 Ta (×2)"}, "top": {"eV_against_the_top_on_the_structures_mesh": 0.0, "parting_Ta1–N20_Å": 3.23, "bonded": "Ta to 1 N and 4 Ta; N to 1 Ta (×2)"}, "after": {"eV_against_the_top_on_the_structures_mesh": -0.24, "parting_Ta1–N20_Å": 3.99, "bonded": "Ta to 1 N and 4 Ta; N to 1 Ta; N to 2 Ta"}}, "at_the_top": {"bonds_to_the_slab_Å": {"Ta1–N(s)": [2.15], "Ta1–Ta(s)": [2.78, 3.01, 3.18, 3.26], "N15–Ta(s)": [2.03], "N20–Ta(s)": [2.06]}, "own_bonds_Å": {"C2–C6": 1.54, "C6–C7": 1.54, "C6–C11": 1.53, "Ta1–N15": 2.02, "C6–N15": 1.5, "C16–N20": 1.47, "N20–C21": 1.46, "Ta1–N29": 1.99, "C25–N29": 1.46, "N29–C30": 1.45}, "bader_charge_e": -0.52, "bader_charges_e": {"Ta1": 1.45, "C2": 0.02, "C6": 0.34, "C7": 0.01, "C11": 0.02, "N15": -1.32, "C16": 0.31, "N20": -1.16, "C21": 0.33, "C25": 0.31, "N29": -1.15, "C30": 0.35}, "work_function_eV": {"clean": 4.27, "with_it": 3.61}, "d_band_centre_of_the_bonded_atoms_when_clean_eV": 0.9, "largest_move_of_a_slab_atom_Å": 0.21, "wavenumbers_cm-1": "79i 55 61 70 78 85 91 93 106 120 137 145 161 177 183 202 220 223 237 240 246 256 268 280 291 307 319 327 358 391 478 498 502 524 627 769 891 898 906 916 920 929 1011 1015 1018 1037 1048 1054 1104 1108 1115 1144 1152 1199 1207 1208 1235 1332 1335 1364 1378 1384 1399 1402 1407 1409 1414 1416 1418 1423 1428 1430 1433 1438 1440 1447 1454 1459 2850 2867 2872 2879 2904 2910 2915 2917 2922 2928 2932 2939 2980 2984 2988 2999 3006 3013 3027 3029 3035", "structure_Å": "Ta1 0.00 0.00 1.31; C2 -2.32 1.78 3.45; H3 -2.92 1.80 4.37; H4 -2.48 2.72 2.90; H5 -1.26 1.72 3.73; C6 -2.73 0.58 2.59; C7 -2.45 -0.74 3.33; H8 -2.75 -1.60 2.71; H9 -1.38 -0.85 3.57; H10 -3.00 -0.78 4.28; C11 -4.23 0.66 2.31; H12 -4.57 -0.17 1.67; H13 -4.78 0.61 3.27; H14 -4.49 1.62 1.83; N15 -1.92 0.63 1.32; C16 2.58 -2.93 2.26; H17 3.37 -2.34 1.77; H18 2.97 -3.97 2.37; H19 2.41 -2.53 3.27; N20 1.35 -2.93 1.47; C21 0.27 -3.57 2.22; H22 0.53 -4.61 2.48; H23 -0.66 -3.59 1.63; H24 0.08 -3.02 3.16; C25 1.45 1.86 2.94; H26 2.56 1.82 2.98; H27 1.17 2.34 1.97; H28 1.08 2.51 3.75; N29 0.87 0.52 3.02; C30 1.19 -0.15 4.26; H31 0.76 -1.16 4.28; H32 0.79 0.41 5.13; H33 2.29 -0.24 4.40; Ta(s) 0.55 0.77 -1.31; Ta(s) -1.89 -1.66 -0.77; Ta(s) -2.09 1.66 -0.42; Ta(s) 1.35 -2.07 -0.40; N(s) 1.81 -0.10 0.15"}}, "notes": ["Whatever has over nine atoms other than H is in a wider cell than the rest. Each energy is taken against its own cell's clean slab."], "run_times": ["a search for a fragment's poses with the learned potential PET-MAD (201 atoms): 1,966 s on 16 vCPUs (Intel Xeon).", "a search for a step's saddles with the learned potential PET-MAD (201 atoms): 2,824 s on 16 vCPUs (AMD EPYC).", "rev-vdW-DF2 search for a saddle and its ends in our DFT code, with the learned potential PET-MAD choosing the steps (201 atoms): 10,757 s on 16 vCPUs (Intel Xeon).", "rev-vdW-DF2 relaxation of a slab in our DFT code (168 atoms): 202 s on 16 vCPUs (Intel Xeon).", "a run of our DFT code that needed more memory, 2 runs (168 to 201 atoms): 312 to 925 s each on 16 vCPUs (AMD EPYC, Intel Xeon).", "rev-vdW-DF2 single point on a slab in our DFT code, with a search for lower electronic states, 2 runs (168 to 201 atoms): 890 to 2,893 s each on 32 vCPUs (AMD EPYC, Intel Xeon).", "r²SCAN+rVV10 single point on a slab in our DFT code, with a search for lower electronic states, 2 runs (168 to 201 atoms): 1,000 to 1,558 s each on 16 vCPUs (Intel Xeon).", "optB88-vdW single point on a slab in our DFT code, with a search for lower electronic states, 2 runs (168 to 201 atoms): 496 to 804 s each on 16 vCPUs (Intel Xeon).", "RPBE single point on a slab in our DFT code, with a search for lower electronic states, 2 runs (168 to 201 atoms): 202 to 431 s each on 16 vCPUs (AMD EPYC, Intel Xeon).", "rev-vdW-DF2 single point on a slab in our DFT code, with a search for lower electronic states (168 atoms): 192 s on 16 vCPUs (AMD EPYC).", "searches for saddles and their ends with a learned potential, and not DFT (201 atoms): 34 s on one shared H100.", "rev-vdW-DF2 force constants of an adsorbate by finite differences in our DFT code, 6 runs (201 atoms): 3,511 to 15,169 s each on 16 vCPUs (AMD EPYC, Intel Xeon)."]}